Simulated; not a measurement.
{"formula": "RaSr3Zr4O12", "space_group": "Amm2", "property": "electric field gradients and quadrupole couplings", "method": {"name": "r²SCAN", "program": "dft", "known_error": "In our tests on 74 crystals, 83 quadrupole couplings of various elements lay typically 10% from the measured ones, and within 25% four times in five, though small ones can be far off."}, "notes": ["The gradients are for atoms at rest. Vzz is the tensor's principal value of largest size. A coupling is the size of eQVzz/h, for the isotope's tabulated quadrupole moment Q (Stone, IAEA, INDC(NDS)-0833, 2021). A site's number counts its element's sites in the structure's order.", "We haven't compared a gradient at Ra with measurement, so the known error doesn't cover it.", "The values leave out spin–orbit coupling.", "The remaining notes are on the crystal's structure and ground state.", "Nearly all the compounds of Ra from which the hull is built are copies of like elements' compounds, so a missing competing phase is likelier than usual.", "The gap in r²SCAN is typically 20 to 30% too narrow, by our tests."], "caution": "Some of these results are doubtful; see the notes after them.", "values": {"sites": {"Ra": {"Vzz_1e21_V_per_m2": -1.65, "asymmetry": 0.18}, "Sr1": {"Vzz_1e21_V_per_m2": -7.64, "asymmetry": 0.47, "isotope": "87Sr", "quadrupole_coupling_size_MHz": 56.3, "highest_NQR_line_MHz": 9.21}, "Sr2": {"Vzz_1e21_V_per_m2": -0.75, "asymmetry": 0.9, "isotope": "87Sr", "quadrupole_coupling_size_MHz": 5.52, "highest_NQR_line_MHz": 0.857}, "Sr3": {"Vzz_1e21_V_per_m2": -6.62, "asymmetry": 0.35, "isotope": "87Sr", "quadrupole_coupling_size_MHz": 48.8, "highest_NQR_line_MHz": 8.05}, "Zr": {"Vzz_1e21_V_per_m2": -1.36, "asymmetry": 0.4, "isotope": "91Zr", "quadrupole_coupling_size_MHz": 5.77, "highest_NQR_line_MHz": 1.68}, "O1": {"Vzz_1e21_V_per_m2": 0.76, "asymmetry": 0.18, "Vzz_axis": "at 84° to its shortest bond (to Zr)", "isotope": "17O", "quadrupole_coupling_size_MHz": 0.473, "highest_NQR_line_MHz": 0.141}, "O2": {"Vzz_1e21_V_per_m2": 1.01, "asymmetry": 0.92, "Vzz_axis": "at 85° to its shortest bond (to Zr)", "isotope": "17O", "quadrupole_coupling_size_MHz": 0.623, "highest_NQR_line_MHz": 0.167}, "O3": {"Vzz_1e21_V_per_m2": 0.99, "asymmetry": 0.03, "Vzz_axis": "at 85° to its shortest bond (to Zr)", "isotope": "17O", "quadrupole_coupling_size_MHz": 0.61, "highest_NQR_line_MHz": 0.183}, "O4": {"Vzz_1e21_V_per_m2": -0.79, "asymmetry": 0.8, "Vzz_axis": "along a (towards a neighbouring Zr)", "isotope": "17O", "quadrupole_coupling_size_MHz": 0.491, "highest_NQR_line_MHz": 0.134}, "O5": {"Vzz_1e21_V_per_m2": -1.09, "asymmetry": 0.36, "Vzz_axis": "along c (towards a neighbouring Zr)", "isotope": "17O", "quadrupole_coupling_size_MHz": 0.672, "highest_NQR_line_MHz": 0.197}}}, "structure": {"cell": {"a": 8.281, "b": 8.265, "c": 8.351}, "sites": [["Ra", "2a", 0, 0, 0], ["Sr", "2a", 0, 0, 0.4975], ["Sr", "2b", 0.5, 0, 0.0094], ["Sr", "2b", 0.5, 0, 0.5142], ["Zr", "8f", 0.2545, 0.2489, 0.7553], ["O", "4c", 0.21, 0, 0.7214], ["O", "4c", 0.295, 0, 0.2752], ["O", "4d", 0, 0.2137, 0.2694], ["O", "4e", 0.5, 0.198, 0.7552], ["O", "8f", 0.2632, 0.2266, 0.0055]], "relaxed_in": "r²SCAN", "starting_structure": "a guess, made by putting other elements into another crystal's structure, with its cell estimated from like compounds, by learned potentials and a fit to DFT's volumes"}, "ground_state": {"method": "r²SCAN", "program": "dft", "energy_above_hull_meV_per_atom": 18, "magnetic_order": "none"}, "notes_on_the_results": {"notes": ["By Löwdin's projections, O2's p orbital along the axis of Vzz holds 1.67 electrons, and the two across it 1.67 each on average; O3's p orbital along the axis of Vzz holds 1.67 electrons, and the two across it 1.67 each on average; O5's p orbital along the axis of Vzz holds 1.66 electrons, and the two across it 1.67 each on average. These counts move charge from anions to cations, so they compare only between sites with like neighbours, and to about 0.03 electron. In our tests an imbalance of under 0.2 electron followed the gradient poorly.", "Where the asymmetry is near 1, Vzz's sign and axis say little.", "The remaining notes are on the crystal's structure and ground state.", "The crystal's relaxation began in space group Pm with 20 atoms in the primitive cell, and ended within 0.03 Å of the higher symmetry of space group Amm2."]}, "run_times": {"this_property": ["r²SCAN single point with electric field gradients (20 atoms, 150 k-points): 18 s on 16 vCPUs (Intel Xeon).", "r²SCAN single point (20 atoms, 150 k-points): 38 s on 16 vCPUs (Intel Xeon).", "Together these used 15 vCPU-minutes."]}}